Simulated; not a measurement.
{"formula": "BaCrTeO6", "space_group": "C2", "property": "phonon spectrum", "method": {"name": "harmonic phonons by finite displacements in r²SCAN", "program": "The DFT code for the forces and phonopy 4.13 for the dynamical matrices, with our own scripts for the force constants, their interpolation and the sums", "known_error": "In our tests of r²SCAN on magnetic insulators, mostly with a U, the highest optical frequency at Γ, without any longitudinal shift, was typically 1% from the measured one and at worst 35% (17 crystals), and the entropy, which lacks the spins' part, up to 22% too low (4). Those tests had phonopy's usual interpolation, and not this one, which hasn't been tested against measurement. It's least sure for the softest sound waves, which it can make too stiff or too soft, and so for the displacements, above all in layers, chains or molecules."}, "notes": ["The force constants are from frozen waves at 8 distinct wavevectors, on a superlattice that is at least 10 Å across.", "Its magnetic state has less symmetry than its space group, as has any distortion that comes with it, which can split modes, and where it makes two kinds of one named point, the softer is listed.", "The LO–TO splitting is from Born charges and ε∞ found by perturbation theory with PBEsol+U, on the crystal as relaxed in PBEsol+U, with a U of 2.8 eV on Cr, so the longitudinal modes and the highest frequency are less sure than the rest.", "The optical frequencies at Γ are without the shift of the longitudinal modes.", "The sums over the modes are given whether or not the crystal survives to each temperature, and leave out anharmonicity, thermal expansion and the spins' part.", "An instability between the calculated wavevectors could be missed, as could a weak one to a uniform strain.", "The Debye temperature is that of a Debye spectrum with the same mean frequency, and can lie far from the usual one, which rests on the sound waves.", "Wavevectors q are in the reciprocal axes of the conventional cell. After ≡ comes the shortest equivalent one.", "The values leave out spin–orbit coupling.", "The remaining notes are on the crystal's structure and ground state.", "r²SCAN can choose the wrong magnetic order, or give one to a crystal that really has none."], "caution": "The crystal's structure or ground state is in some doubt; see the notes after the results.", "structure": {"cell": {"a": 5.215, "b": 8.814, "c": 5.781, "beta": 91.28}, "sites": [["Ba", "2a", 0, 0, 0], ["Cr", "2b", 0, 0.6728, 0.5], ["Te", "2b", 0, 0.3308, 0.5], ["O", "4c", 0.1094, 0.4986, 0.6883], ["O", "4c", 0.1949, 0.1919, 0.6893], ["O", "4c", 0.1955, 0.7982, 0.6893]], "relaxed_in": "r²SCAN", "starting_structure": "a calculated one from the Alexandria database"}, "values": {"has_imaginary_modes": false, "highest_frequency_cm-1": 731, "optical_frequencies_at_gamma_cm-1": [91, 92, 117, 146, 192, 218, 255, 275, 305, 330, 331, 380, 411, 455, 494, 496, 553, 563, 599, 644, 651, 684, 690, 711], "highest_longitudinal_frequency_at_gamma_cm-1": 729, "frequencies_at_zone_boundary_cm-1": {"q = (1, 0, 0) ≡ (0, 1, 0)": [39, 63, 84, 104, 121, 148, 170, 201, 219, 240, 261, 299, 307, 368, 375, 453, 477, 488, 541, 550, 604, 614, 635, 660, 682, 688, 731], "q = (1, 0, 1/2) ≡ (0, 1, 1/2)": [45, 53, 80, 102, 130, 147, 181, 198, 213, 241, 255, 296, 309, 368, 379, 464, 483, 486, 529, 559, 594, 613, 650, 655, 683, 691, 716], "q = (1/2, 1/2, 1/2)": [45, 73, 78, 102, 127, 146, 165, 218, 223, 232, 275, 289, 308, 379, 382, 429, 476, 490, 544, 575, 597, 608, 646, 654, 680, 688, 718], "q = (1/2, 1/2, 0)": [53, 66, 77, 102, 125, 141, 178, 216, 225, 236, 273, 291, 304, 378, 384, 446, 472, 490, 536, 571, 600, 613, 644, 656, 681, 692, 718], "q = (0, 0, 1/2)": [58, 58, 73, 75, 99, 141, 148, 194, 210, 263, 265, 307, 333, 335, 380, 418, 458, 496, 498, 561, 566, 606, 643, 677, 688, 707, 727]}, "dispersion_cm-1": {"(ζ, 0, 0)": {"ζ = 0": [0, 0, 0, 91, 95, 117, 171, 194, 218, 255, 275, 330, 331, 344, 380, 454, 459, 496, 553, 555, 599, 612, 644, 666, 690, 694, 711], "ζ = 1/2*": [66, 70, 88, 106, 111, 147, 190, 207, 220, 238, 258, 301, 333, 345, 392, 449, 478, 481, 536, 584, 598, 605, 644, 654, 684, 695, 714], "ζ = 1": [39, 63, 84, 104, 121, 148, 170, 201, 219, 240, 261, 299, 307, 368, 375, 453, 477, 488, 541, 550, 604, 614, 635, 660, 682, 688, 731]}, "(0, ζ, 0)": {"ζ = 0": [0, 0, 0, 92, 106, 117, 146, 192, 219, 255, 277, 305, 331, 350, 380, 411, 483, 494, 525, 563, 599, 618, 651, 657, 684, 692, 729], "ζ = 1/2*": [32, 63, 72, 86, 112, 138, 151, 206, 215, 243, 270, 298, 337, 356, 372, 423, 486, 491, 531, 556, 602, 616, 643, 660, 683, 690, 730], "ζ = 1": [39, 63, 84, 104, 121, 148, 170, 201, 219, 240, 261, 299, 307, 368, 375, 453, 477, 488, 541, 550, 604, 614, 635, 660, 682, 688, 731]}, "(0, 0, ζ)": {"ζ = 0": [0, 0, 0, 91, 92, 144, 156, 192, 218, 266, 275, 305, 330, 332, 380, 411, 455, 496, 499, 553, 563, 601, 644, 683, 690, 711, 720], "ζ = 1/4*": [35, 37, 65, 85, 87, 143, 154, 193, 214, 264, 271, 306, 331, 334, 380, 415, 457, 496, 499, 557, 564, 604, 643, 680, 689, 709, 724], "ζ = 1/2": [58, 58, 73, 75, 99, 141, 148, 194, 210, 263, 265, 307, 333, 335, 380, 418, 458, 496, 498, 561, 566, 606, 643, 677, 688, 707, 727]}}, "density_of_states": {"bin_width_cm-1": 40, "percent_of_modes": [0, 9, 8, 5, 5, 8, 5, 5, 5, 5, 2, 5, 4, 4, 6, 5, 7, 10, 1]}, "mean_frequency_cm-1": 375, "mean_frequency_by_element_cm-1": {"Ba": 91, "Cr": 335, "Te": 243, "O": 451}, "debye_temperature_of_the_mean_frequency_K": 719, "widest_gap_cm-1": 17, "branch_groups": [{"branches": 11, "range_cm-1": [0, 277], "kinetic_energy_percent": {"O": 45, "Ba": 27, "Te": 18}}, {"branches": 4, "range_cm-1": [289, 394], "kinetic_energy_percent": {"O": 57, "Cr": 30, "Te": 13}}, {"branches": 12, "range_cm-1": [411, 731], "kinetic_energy_percent": {"O": 89}}], "zero_point_energy_meV_per_atom": 69.7, "vibrational_free_energy_meV_per_atom": {"50 K": 69, "100 K": 67, "200 K": 57, "298 K": 40, "600 K": -47, "1000 K": -218}, "vibrational_entropy_J_per_K_mol_atoms": {"50 K": 2.0, "100 K": 5.9, "200 K": 13.5, "298 K": 20.0, "600 K": 34.7, "1000 K": 46.8}, "isochoric_heat_capacity_J_per_K_mol_atoms": {"50 K": 3.7, "100 K": 7.8, "200 K": 14.4, "298 K": 18.5, "600 K": 22.9, "1000 K": 24.2}, "isochoric_specific_heat_at_298_K_J_per_g_K": 0.403, "mean_on_site_force_constant_N_per_m": {"Ba": 83, "Cr": 432, "Te": 707, "O": 227}, "rms_displacement_along_one_axis_at_298_K_Å": {"Ba": 0.096, "Cr": 0.077, "Te": 0.072, "O": 0.096}, "rms_displacement_along_one_axis_at_0_K_Å": {"Ba": 0.039, "Cr": 0.039, "Te": 0.031, "O": 0.058}, "rms_displacement_by_axis_at_298_K_Å": {"Ba": {"a": 0.103, "b": 0.105, "c": 0.079}, "Cr": {"a": 0.076, "b": 0.067, "c": 0.086}, "Te": {"a": 0.067, "b": 0.066, "c": 0.081}, "O": {"a": 0.094, "b": 0.095, "c": 0.097}}}, "ground_state": {"method": "r²SCAN", "program": "dft", "energy_above_hull_meV_per_atom": 30, "magnetic_order": "antiferromagnetic"}, "notes_on_the_results": {"notes": ["For the interpolation, each force constant, apart from the dipoles' part, which is summed by Ewald's method, is shared among its pair's periodic images, with weights that fall as the seventh power of their distance, and the shares are then adjusted to meet Born and Huang's conditions of rotational invariance and zero stress. That leaves the modes at the superlattice's own wavevectors as they were calculated.", "The zone's boundary is listed only where a wave doubles the cell. The softest mode there has 49% of its kinetic energy on Te, 31% on O and 17% on Cr. O moves furthest.", "The forces are those of its calculated antiferromagnetic order at 0 K.", "The dispersion's lines are in the reciprocal axes of the conventional cell, and run from Γ up to the wave that doubles the primitive cell. A point with * is interpolated, which is least sure for the lowest branches, and can make a real mode imaginary, or an imaginary one real. At ζ = 0 the longitudinal modes have their shift for that direction. The moments make some equivalent directions unlike. Each line is only one of those, and its indices don't say which.", "The remaining notes are on the crystal's structure and ground state.", "Without a U, the gap in r²SCAN of a compound with moments on an open d shell can be several times too narrow."]}, "run_times": {"this_property": ["r²SCAN single point, 244 runs (spin-polarised): from 15 s (18 atoms, 192 k-points) to 3.0 min (36 atoms, 96 k-points) on 16 vCPUs, summing to 3.5 h.", "PBEsol+U single point, 4 runs (18 atoms, spin-polarised): from 17 s (24 k-points, light settings) to 26 s (45 k-points) on 4 vCPUs (AMD EPYC), summing to 84 s.", "PBEsol+U search for the lowest filling of the orbitals, 2 runs (18 atoms, 12 k-points, spin-polarised, light settings): 12 to 51 s each on 4 vCPUs (AMD EPYC).", "PBEsol+U relaxation, 2 runs (18 atoms, spin-polarised): 26 s (45 k-points, 9 steps) and 32 s (168 k-points, 2 steps) on 16 vCPUs (AMD EPYC).", "PBEsol+U single point with band energies, 3 runs (18 atoms, 168 k-points, spin-polarised): from 31 s (bands at 15 k-points) to 54 s (bands at 146 k-points) on 16 vCPUs (AMD EPYC), summing to 2.0 min.", "PBEsol+U DFPT permittivity and Born charges with their ground state (18 atoms, 96 k-points, further k-points of its own for the field's response, spin-polarised): 49 s on 16 vCPUs (AMD EPYC).", "phonopy, phonon spectrum and thermal properties from given force constants (9 atoms): 5 s on 4 vCPUs (AMD EPYC).", "phonopy, phonon spectrum and thermal properties from given force constants (9 atoms): 38 s on 1 vCPU (Intel Xeon).", "phonopy, phonon density of states from given force constants (9 atoms): 17 s on 1 vCPU (Intel Xeon).", "phonopy, phonon dispersion from given force constants (9 atoms): 1 s on 1 vCPU (Intel Xeon).", "Together these used 57 vCPU-hours."]}}